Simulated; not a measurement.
{"material": "amorphous Zr₆₇Ti₂₁Hf₁₂ oxide", "nominal_atomic_percent": {"Hf": 4.0, "O": 66.67, "Ti": 7.0, "Zr": 22.33}, "how_its_cells_were_made": "The learned potential PET-MAD-S 1.6 cooled 6 melts of about 100 atoms (starting temperature 3400 to 3900 K) at 75 to 240 K/ps, with its pressure corrected to DFT's, to 45% of their starting temperature, and then to 300 K in a few ps. VASP, in r²SCAN+rVV10 without spin, then relaxed each glass's atoms and volume at 0 K. Springs kept the hot anions from pairing. So fast a quench leaves more disorder than a real glass has, and the composition may really crystallise or unmix.", "cell": "Number 2 of 6. One cell's values scatter about the glass's.", "atoms_in_the_cell": {"Hf": 4, "O": 66, "Ti": 7, "Zr": 22}, "structure": {"method": "A learned potential's quench, last relaxed in r²SCAN+rVV10 by our DFT code.", "cubic_cell_side_angstrom": 10.6, "positions_angstrom": {"Hf": [[6.11, 7.74, 8.6], [10.54, 4.42, 9.22], [8.17, 0.31, 5.68], [2.1, 3.3, 0.99]], "O": [[6.03, 2.74, 1.35], [6.51, 0.01, 1.14], [6.54, 1.4, 6.8], [8.46, 9.23, 0.34], [9.01, 0.25, 8.85], [3.89, 9.33, 2.64], [6.05, 3.93, 4.07], [8.65, 4.39, 5.29], [10.0, 10.31, 6.14], [6.44, 4.15, 9.83], [9.67, 0.41, 3.27], [9.0, 7.95, 2.31], [1.4, 0.5, 8.17], [5.91, 6.95, 6.66], [7.55, 6.59, 4.63], [1.04, 3.54, 7.59], [7.24, 5.5, 1.6], [6.45, 7.5, 0.08], [10.52, 2.99, 3.96], [1.28, 1.81, 5.79], [1.59, 5.11, 10.42], [4.3, 8.72, 7.91], [3.4, 5.95, 6.87], [6.32, 9.71, 9.03], [10.42, 7.3, 10.53], [2.49, 7.48, 4.97], [6.48, 4.35, 6.92], [3.68, 3.53, 8.68], [1.82, 5.98, 2.33], [8.94, 2.05, 6.54], [0.96, 5.98, 8.09], [9.06, 5.08, 10.52], [3.42, 0.7, 6.19], [7.21, 0.86, 3.9], [8.94, 1.29, 0.82], [0.17, 3.82, 1.65], [2.39, 3.47, 3.04], [1.99, 0.25, 3.74], [6.46, 8.67, 2.82], [3.93, 4.24, 0.49], [3.66, 3.34, 5.83], [3.37, 1.66, 0.75], [2.45, 7.5, 9.73], [4.8, 6.27, 9.26], [0.38, 8.46, 4.53], [4.62, 9.18, 5.4], [3.72, 9.69, 0.09], [9.15, 4.52, 7.65], [1.72, 8.4, 1.8], [9.62, 6.98, 6.06], [1.1, 2.7, 9.86], [0.93, 1.41, 1.49], [4.08, 0.93, 8.67], [6.79, 1.78, 9.56], [1.95, 8.65, 7.02], [1.17, 10.03, 10.46], [9.78, 5.81, 3.28], [8.31, 9.12, 4.44], [4.6, 1.55, 3.49], [8.27, 3.07, 2.53], [6.89, 9.49, 6.43], [9.18, 2.81, 9.39], [4.42, 6.94, 1.59], [0.95, 5.06, 5.16], [4.72, 6.64, 4.51], [7.92, 6.93, 8.52]], "Ti": [[10.0, 1.97, 2.48], [6.17, 2.23, 3.13], [7.62, 0.01, 9.97], [0.72, 4.71, 3.23], [9.47, 7.64, 4.13], [3.84, 7.75, 6.24], [1.4, 7.01, 0.56]], "Zr": [[2.34, 10.4, 1.61], [10.57, 1.0, 9.92], [2.96, 5.5, 8.84], [0.99, 6.79, 6.28], [8.14, 9.93, 2.35], [3.13, 7.46, 3.06], [7.93, 3.33, 0.43], [8.52, 7.06, 0.49], [5.48, 5.56, 0.51], [2.55, 9.53, 9.0], [4.83, 2.44, 10.15], [6.37, 8.25, 4.77], [8.0, 5.93, 6.72], [1.22, 10.21, 5.64], [10.39, 3.4, 5.98], [5.14, 10.57, 7.07], [7.94, 4.85, 3.52], [7.61, 2.84, 7.87], [2.88, 2.02, 4.36], [5.27, 8.98, 1.17], [2.56, 2.12, 7.56], [4.95, 4.85, 5.69]]}}, "density": {"method": "The volume that VASP's r²SCAN+rVV10 gave after the learned potential's quench.", "known_error": "It was 4% from the measured density (root mean square) in 45 oxide glasses and dense films.", "g_per_cm3": 5.73}, "thermal_conductivity": {"method": "Calculated by the harmonic theory of Allen and Feldman, in r²SCAN+rVV10 without spin, by our plane-wave PAW DFT code. That relaxed the cell's atoms again at its volume, to 0.003 eV/Å, and found its force constants by perturbation theory, at 500 eV and Γ. They were interpolated to 4×4×4 wavevectors, with the long-ranged forces of the Born charges. A mode's diffusivity sums its couplings to the others by the heat flux, and we gave that sum's delta function a Gaussian's standard deviation of 1.2 meV, which is four spacings of the lower half of the modes. The modes have Bose–Einstein statistics, and the structure is frozen at every temperature. Anharmonicity, the long free paths of sound waves, any electrons' heat and a film's interfaces are left out.", "known_error": "It usually reads low, and it failed its check on films. For about 55 bulk oxide glasses at room temperature, it gave a median 0.8 of the measured value, and 0.65 to 1.1 for eight in ten. About a quarter of those were measured as diffusivities, which we multiplied by our own heat capacities. For 19 oxide and nitride films the median was 0.8 too, but that range was 0.5 to 1.6, and it predicted the changes between one laboratory's films no better than assuming none. In–Zn and In–Ga–Zn oxides read 0.45 to 0.75, and no oxide of Hf or Zr could be checked. Other temperatures are nearly unchecked, and the cold values can be much lower still, as Si₃N₄'s was at 100 K.", "at_300_k_w_per_m_k": 1.0, "along_x_y_and_z_at_300_k_w_per_m_k": [1.02, 1.0, 0.979], "by_temperature_w_per_m_k": {"100 K": 0.457, "150 K": 0.664, "200 K": 0.816, "250 K": 0.924, "300 K": 1.0, "400 K": 1.1, "500 K": 1.15, "600 K": 1.18}}, "dielectric_response": {"method": "Perturbation theory in r²SCAN+rVV10 by our DFT code, on a shifted 2×2×2 mesh, with the ions' part from the harmonic modes at Γ. One soft mode can dominate that part in a cell.", "known_error": "These weren't themselves checked against measurements. In 356 oxide cells both constants were a median 2% above those of a method in VASP, whose static constant erred by about 25% against measured oxides. That one was 1.6 to 1.8 times too high for five of nine films with much La or Zr, and only 0.4 to 0.6 of the four highest measured constants, those of Nb₂O₅, SrTa₂O₆, LaLuO₃ and a bismuth borate.", "electronic_dielectric_constant": 4.88, "static_dielectric_constant": 24.4, "mean_born_charges_e": {"Hf": 5.2, "O": -2.59, "Ti": 4.85, "Zr": 5.3}}, "notes_on_the_results": {"remarks": ["1 of the 6 melts showed Bragg peaks at first, and ended amorphous only when cooled again, faster."]}, "run_times": ["r²SCAN+rVV10 relaxation, perturbation theory with a field and Allen–Feldman sums in our DFT code (99 atoms): 634 s on 16 vCPUs (AMD EPYC)."]}